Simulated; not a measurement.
{"formula": "YVF7", "space_group": "P2_1/c", "property": "refractive index and optical absorption", "method": {"name": "r²SCAN+U by independent particles, moved to HSE06's gap, without excitons, local fields, phonons or spin–orbit coupling", "program": "dft", "known_error": "We have no test on magnets, and in our tests on 54 other crystals with direct gaps over 1.2 eV, it missed the refractive index measured below the gap by 3% on average."}, "notes": ["The onsets share the error of HSE06's gap. In our tests on 44 magnetic insulators of 3d metals, HSE06 missed the measured gap, mostly an edge of absorption, by 0.7 eV on average, and was usually too wide.", "Coordinates of k are in the reciprocal axes of the conventional cell.", "The remaining notes are on the crystal's structure and ground state.", "In our tests on five chlorides and bromides, the gap in r²SCAN with a U was up to 1.5 eV too narrow. We have tested no fluoride, whose gap may be several eV too narrow.", "r²SCAN+U can choose the wrong magnetic order, or give one to a crystal that really has none.", "A U can give moments to a compound with one d electron that really has none, as it does the metal SrVO₃, and VO₂, whose ions really pair."], "caution": "Some of these results are doubtful; see the notes after them.", "structure": {"cell": {"a": 8.703, "b": 5.419, "c": 11.654, "beta": 117.06}, "sites": [["Y", "4e", 0.1919, 0.2412, 0.2693], ["V", "4e", 0.2734, 0.7468, 0.0448], ["F", "4e", 0.0308, 0.589, 0.7291], ["F", "4e", 0.0435, 0.7411, 0.9533], ["F", "4e", 0.2527, 0.5472, 0.1691], ["F", "4e", 0.2684, 0.0242, 0.1374], ["F", "4e", 0.2858, 0.038, 0.4568], ["F", "4e", 0.2937, 0.5523, 0.4232], ["F", "4e", 0.4945, 0.2347, 0.3616]], "relaxed_in": "r²SCAN+U (U = 1 eV on V)", "starting_structure": "a guess, made by putting other elements into another crystal's structure, and relaxing or resizing it with learned potentials"}, "values": {"refractive_index_at_long_wavelengths": 1.56, "electronic_permittivity": 2.44, "refractive_index_at_589_nm": 1.58, "refractive_index_at_589_nm_by_polarisation": {"along b": 1.56, "at 5° from c": 1.56, "nearly perpendicular to the bc plane": 1.62}, "birefringence_at_long_wavelengths": 0.058, "birefringence_at_589_nm": 0.063, "abbe_number": 45, "onset_of_direct_absorption_at_1_per_μm_eV": 5.65, "onset_above_band_gap_eV": 2.3, "onset_of_direct_absorption_at_10_per_μm_eV": 5.79, "direct_absorption_at_589_nm_per_μm": 0, "efficiency_of_an_ideal_solar_cell_0.5_μm_thick_by_direct_absorption_percent": 0.6}, "ground_state": {"method": "r²SCAN+U", "program": "dft", "energy_above_hull_meV_per_atom": 0, "magnetic_order": "ferromagnetic", "kind_of_order_is_decided_in_this_method": false}, "notes_on_the_results": {"notes": ["Every transition is moved up by 1.95 eV, which makes the least direct gap 3.36 eV, as in HSE06. That is also its band gap, to within 0.02 eV.", "The transition across r²SCAN+U's least direct gap, at the zone-boundary point k = (0.5, 0.5, 0), is forbidden or nearly so: its Kane energy 2|p|²/m is under 0.01 eV. No transition at that point up to 3.0 eV higher has a mean Kane energy of 1 eV.", "Direct absorption that is under 1 per μm, but can still matter in a thick piece, begins at the least direct gap of 3.36 eV.", "Some polarisation reaches 1 per μm at 3.49 eV, but from 3.57 to 5.63 eV none does, and only at 5.89 eV do they all. The first polarisation lies at 6° from c and the last at 16° from a, 41° apart. In between, the strongest absorption falls back to 0.00 per μm, at 3.94 eV.", "Up to 10 eV, the mean ε₂, smoothed by 0.1 eV, has peaks of 0.64 at 5.9 eV, 1.8 at 6.6 eV, 1.7 at 7.4 eV and 1.1 at 8.3 eV.", "The shift exceeds the gap that it corrects, so the strength of the absorption near the edge is uncertain. Where that absorption is strong, the index is uncertain too, even at long wavelengths. In a magnet one shift for all transitions is crude, and those within an ion's own shell, which colour many such crystals, are missing.", "A weaker band lies below the main absorption, and the onset at 1 per μm may be either's.", "The remaining notes are on the crystal's structure and ground state.", "The magnetic order is undecided, since the lowest states are too close to rank with confidence.", "The gap depends on the order: in r²SCAN+U and on the same k-points, another state, with opposed spins and no net moment, has a gap that is 0.11 eV wider."]}, "run_times": {"this_property": ["HSE06 single point with band energies (36 atoms, 18 k-points, bands at 7 k-points, spin-polarised): 1.9 min on 16 vCPUs (AMD EPYC).", "r²SCAN+U single point with independent-particle optics (36 atoms, 96 k-points, 48-point k-mesh for the optics, 294 bands, k·p interpolation between the k-points, spin-polarised): 1.8 min on 16 vCPUs (AMD EPYC).", "r²SCAN+U single point with independent-particle optics (36 atoms, 96 k-points, 1 k-point for the optics, 86 empty bands, spin-polarised): 2.3 min on 16 vCPUs (AMD EPYC).", "Together these used 95 vCPU-minutes."]}}